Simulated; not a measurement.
{"formula": "PbTe", "space_group": "Fm-3m", "property": "an insulator's quasiparticle gap, as photoemission measures it", "method": {"name": "G₀W₀, starting from the crystal as relaxed in r²SCAN+rVV10", "program": "dft", "settings": {"start": "PBE"}, "as_run": ["G₀W₀ from PBE, by the DFT code, on the structure that r²SCAN+rVV10 relaxed in the DFT code, with the screening's full dependence on frequency and without spin–orbit coupling or phonons."], "by_quantity": ["band gap, least direct gap: G₀W₀ from PBE"], "in_general": "One step of many-body perturbation theory corrects a starting functional's band edges for screened exchange and correlation. Excitons, phonons and spin–orbit coupling, which usually lower absorption edges, are left out. Started from r²SCAN it averaged 0.1 eV above 24 simple solids' measured gaps, and started from HSE06 0.3, scattering by 0.2. From r²SCAN, shallow filled d levels left gaps too narrow, by 1.4 eV in CuCl and 0.5 in ZnO, probably partly because our basis is incomplete. The DFT code calculates the quasiparticle levels. Our own scripts extrapolate them in plane waves and k-points, interpolate the corrections onto the crystal's denser bands, and for heavy atoms may estimate spin–orbit coupling from its effect in r²SCAN.", "caveats": ["One step of GW depends on its start. From PBE it usually leaves gaps too narrow, most with shallow filled d levels, or where it more than doubles PBE's gap."]}, "notes": ["G₀W₀ from PBE, by the DFT code, on the structure that r²SCAN+rVV10 relaxed in the DFT code, with the screening's full dependence on frequency and without spin–orbit coupling or phonons."], "values": {"band_gap_by_G₀W₀_from_PBE_in_eV": 1.12, "least_direct_gap_by_G₀W₀_from_PBE_in_eV": 1.12, "excess_of_the_least_direct_gap_over_the_band_gap_by_G₀W₀_from_PBE_in_eV": 0}, "structure": {"cell": {"a": 6.492}, "sites": [["Pb", "4a", 0, 0, 0], ["Te", "4b", 0.5, 0.5, 0.5]], "relaxed_in": "r²SCAN+rVV10", "starting_structure": "a measured one from the Crystallography Open Database"}, "notes_on_the_results": {"notes": ["Band gap by G₀W₀: 1.12 eV, direct, at L.", "In PBE, G₀W₀'s two edge states lie 0.76 eV apart. With bare exact exchange in place of PBE's exchange and correlation they would lie 4.6 eV apart, so screening takes back 3.5 eV. The quasiparticles' weights Z are 0.76 at the top and 0.78 at the bottom.", "Convergence: 216 k-points, with the screening and the empty bands cut off at 100 eV, give an unconverged 0.98 eV. Extrapolating the mesh, from 64 and 216 points, changes that by +0.02 eV. Extrapolating the basis, by runs with harder PAW files and cutoffs of up to 600 eV on a coarser mesh, changes it by +0.12 eV. The numerical error is about ±0.06 eV, mostly from the basis.", "Spin–orbit coupling narrows r²SCAN's gap by 0.95 eV."], "on_the_method": {"caveats": ["The numerical error is about ±0.06 eV, mostly from the basis."], "uncertainty_of_the_calculation": {"band gap": "0.06 eV"}}}, "run_times": {"this_calculation": ["G₀W₀@PBE quasiparticle energies with their ground state, 5 runs (2 atoms): from 2 s (2×2×2 k-mesh, 170 bands, 100 eV screening cutoff) to 89 s (2×2×2 k-mesh, 1,261 bands, 400 eV screening cutoff) on 4 vCPUs (AMD EPYC), summing to 2.5 min.", "G₀W₀@PBE quasiparticle energies with their ground state (2 atoms, 2×2×2 k-mesh, 2,301 bands, 600 eV screening cutoff): 2.1 min on 16 vCPUs (AMD EPYC).", "r²SCAN+rVV10 single point with band energies (2 atoms, 5×5×5 k-mesh, bands at 17 k-points): 2 s on 4 vCPUs (Intel Xeon).", "r²SCAN single point, 2 runs (2 atoms): 1 s (5×5×5 k-mesh) and 2 s (8×8×8 k-mesh) on 4 vCPUs (Intel Xeon).", "r²SCAN single point with band energies, 3 runs (2 atoms, 5×5×5 k-mesh): from 1 s (bands at 13 k-points) to 8 s (bands at 7 k-points) on 4 vCPUs (Intel Xeon), summing to 11 s.", "r²SCAN+SOC single point with band energies, 2 runs (2 atoms, 5×5×5 k-mesh): 21 s (bands at 7 k-points) and 38 s (with a search for the band edges over many further k-points) on 4 vCPUs (Intel Xeon).", "Together these used 48 vCPU-minutes."]}}